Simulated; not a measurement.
{"material": "amorphous Be₀.₈Ta₀.₂O₁.₁₁N₀.₁₂ on Ge", "family": "amorphous insulators on silicon, germanium and other cubic channels", "design": {"channel": "Ge", "host": "Be", "guest": "Ta", "share": 0.2, "nitrogen": 0.1}, "what": "one cell of amorphous Be₀.₈Ta₀.₂O₁.₁₁N₀.₁₂", "formula": "Be48Ta12N8O66", "method": "Quenched from the melt with the learned potential PET-MAD, which also gave the vibrations, and relaxed with its cell in r²SCAN (our DFT code). The gap with vibrations is from one snapshot, so its difference from the gap at rest is noisy. A gap is at Γ. It passes over one filled level for every 20 anions, and up to as many empty ones that are spread over fewer than ten atoms. The optical permittivity is from r²SCAN in VASP.", "check_against_measurements": {"summary": "This method failed its check, against internal photoemission from one group on 12 channels and photoemission from seven groups on silicon. Between channels, a change in the insulator's conduction edge over the channel's valence edge was 0.68 eV off (root mean square), where 0.5 was allowed and predicting no change gives 0.70. A change of insulator was 0.69 eV off for electrons, against 0.64, and 0.87 for holes, against 0.92. Without silica, both were about twice as far off as predicting no change. Against internal photoemission, the conduction edges of insulators other than silica lay 0.5 eV too low on silicon, on average, and 0.5 eV too high on germanium. Barriers for holes were 0.7 eV too high on average, and Al₂O₃'s and HfO₂'s on silicon 0.9 to 2.3 eV too high. Nine of the alloy channels weren't compared, SiGe among them. The channel's gap, which the barrier for electrons subtracts, is unchecked, as are the density, the permittivity and the bonds.", "properties": {}}, "caveats": ["By our own rule, a cell is partly crystallised if its cations' strongest Bragg peak is over half a perfect crystal's. Glassy ones have 0.15 to 0.4 of it, and some lie between.", "The hybrid's gaps of these glasses can miss those of real films by about 2 eV either way. Silica's is 9.9 eV against a measured 8.9 (Afanas'ev and Stesmans, 2000)."], "quench_ps": 15.3, "partly_crystallised": false, "density_g_cm3": 4.594, "optical_permittivity_zz": 3.517, "gap_ev": {"r2scan": 3.518, "hse06": 4.42, "dielectric_dependent_pbe0": 5.49, "dielectric_dependent_pbe0_with_vibrations": 5.632}, "cations": {"Be": {"anions_around": 3.562, "median_bond_angstrom": 1.617}, "Ta": {"anions_around": 5.417, "median_bond_angstrom": 1.992}}, "largest_force_left_ev_angstrom": 0.016, "structure_from_learned_potential": {"lattice_angstrom": [[11.108, 0.0, 0.0], [0.0, 11.108, 0.0], [0.0, 0.0, 11.108]], "sites_fractional": [["O", 0.6827, 0.3378, 0.4944], ["O", 0.7279, 0.7237, 0.3547], ["O", 0.321, 0.9319, 0.1414], ["Ta", 0.9797, 0.5574, 0.34], ["O", 0.553, 0.0673, 0.7562], ["Be", 0.7752, 0.6644, 0.4673], ["Be", 0.2013, 0.2221, 0.4282], ["Ta", 0.4022, 0.3031, 0.2181], ["O", 0.2805, 0.4462, 0.6943], ["O", 0.5391, 0.0867, 0.1962], ["O", 0.9724, 0.9333, 0.148], ["Be", 0.5062, 0.6755, 0.0126], ["Be", 0.6567, 0.8184, 0.2826], ["O", 0.8113, 0.5809, 0.824], ["Be", 0.4547, 0.1233, 0.6755], ["Be", 0.7325, 0.5989, 0.9405], ["O", 0.5535, 0.9199, 0.0211], ["Be", 0.9672, 0.3595, 0.1131], ["O", 0.3594, 0.2162, 0.0574], ["Be", 0.2941, 0.7838, 0.129], ["Be", 0.6684, 0.1278, 0.2152], ["O", 0.6372, 0.7259, 0.965], ["O", 0.5232, 0.3402, 0.3395], ["O", 0.3209, 0.2348, 0.3509], ["O", 0.4549, 0.3544, 0.8809], ["Be", 0.7943, 0.6492, 0.7013], ["O", 0.9644, 0.2397, 0.1809], ["O", 0.4846, 0.4684, 0.5538], ["Be", 0.585, 0.7931, 0.6564], ["O", 0.7148, 0.2515, 0.797], ["O", 0.5419, 0.347, 0.1105], ["O", 0.8467, 0.9817, 0.3616], ["Be", 0.3247, 0.6514, 0.9362], ["Ta", 0.2115, 0.7313, 0.4061], ["Be", 0.8411, 0.1913, 0.2044], ["O", 0.5781, 0.1595, 0.9719], ["O", 0.5292, 0.8609, 0.2992], ["O", 0.1672, 0.069, 0.7751], ["Ta", 0.8651, 0.9798, 0.9975], ["Be", 0.4435, 0.6027, 0.5224], ["Ta", 0.0412, 0.3704, 0.8417], ["Ta", 0.1544, 0.9795, 0.15], ["Be", 0.6497, 0.823, 0.0718], ["O", 0.7253, 0.7781, 0.6967], ["O", 0.785, 0.5787, 0.074], ["Be", 0.4492, 0.9653, 0.7794], ["Be", 0.609, 0.849, 0.8914], ["N", 0.4875, 0.2415, 0.5803], ["O", 0.9509, 0.3757, 0.9768], ["O", 0.8371, 0.0532, 0.7042], ["N", 0.4549, 0.0438, 0.4304], ["N", 0.1402, 0.5775, 0.3636], ["Be", 0.8438, 0.1816, 0.7928], ["O", 0.5158, 0.6608, 0.6515], ["Be", 0.949, 0.6255, 0.8385], ["N", 0.9436, 0.6875, 0.2244], ["Be", 0.4575, 0.6578, 0.2696], ["Be", 0.9776, 0.749, 0.5734], ["Be", 0.6731, 0.3383, 0.3418], ["Ta", 0.8609, 0.8844, 0.7467], ["O", 0.5107, 0.8334, 0.7874], ["O", 0.2882, 0.6903, 0.7885], ["Be", 0.4881, 0.996, 0.2979], ["O", 0.372, 0.0001, 0.9052], ["O", 0.3157, 0.4388, 0.1983], ["O", 0.4871, 0.6589, 0.4039], ["Be", 0.5275, 0.3584, 0.4805], ["O", 0.0632, 0.5287, 0.7637], ["O", 0.9519, 0.2707, 0.749], ["O", 0.3683, 0.9991, 0.6555], ["Be", 0.452, 0.6975, 0.7759], ["Be", 0.3811, 0.1618, 0.4665], ["O", 0.3485, 0.1999, 0.754], ["O", 0.1211, 0.7292, 0.569], ["Be", 0.117, 0.6736, 0.0229], ["Be", 0.6212, 0.1519, 0.8406], ["O", 0.0896, 0.2893, 0.3835], ["Ta", 0.6462, 0.4924, 0.1374], ["O", 0.9245, 0.1848, 0.5017], ["Be", 0.3834, 0.9528, 0.5201], ["O", 0.7434, 0.9166, 0.8888], ["Be", 0.6334, 0.2168, 0.5517], ["O", 0.9373, 0.7183, 0.7156], ["Be", 0.2775, 0.5656, 0.1572], ["Be", 0.4902, 0.7999, 0.4269], ["Be", 0.8117, 0.7359, 0.2403], ["N", 0.1407, 0.0595, 0.0], ["O", 0.9761, 0.4737, 0.1822], ["O", 0.1444, 0.1028, 0.2586], ["O", 0.3807, 0.7634, 0.0126], ["Ta", 0.8494, 0.0424, 0.5156], ["O", 0.3415, 0.8332, 0.4589], ["O", 0.7871, 0.0728, 0.1486], ["O", 0.5661, 0.8647, 0.5367], ["O", 0.3155, 0.6865, 0.2373], ["Be", 0.2535, 0.0944, 0.6642], ["Be", 0.6846, 0.383, 0.8288], ["O", 0.231, 0.5903, 0.0249], ["Be", 0.7778, 0.4416, 0.5114], ["Be", 0.9254, 0.5952, 0.1009], ["O", 0.7142, 0.4638, 0.2866], ["Be", 0.9731, 0.3056, 0.4548], ["Ta", 0.2035, 0.6058, 0.6733], ["O", 0.7322, 0.2298, 0.2782], ["Be", 0.5937, 0.5404, 0.6306], ["O", 0.9045, 0.4259, 0.4544], ["Be", 0.0898, 0.0038, 0.8662], ["N", 0.7494, 0.8461, 0.1672], ["O", 0.9155, 0.6658, 0.4753], ["N", 0.9758, 0.9124, 0.877], ["O", 0.7317, 0.5668, 0.5749], ["O", 0.303, 0.6138, 0.539], ["O", 0.1453, 0.7912, 0.098], ["O", 0.6815, 0.0883, 0.5213], ["O", 0.5864, 0.4472, 0.7411], ["O", 0.4566, 0.6012, 0.8922], ["Be", 0.4055, 0.9053, 0.0128], ["Be", 0.495, 0.2715, 0.9947], ["Be", 0.8345, 0.9535, 0.2259], ["O", 0.9944, 0.6384, 0.974], ["Be", 0.5261, 0.4801, 0.8808], ["Ta", 0.4255, 0.3571, 0.7046], ["O", 0.93, 0.8934, 0.579], ["Ta", 0.2696, 0.1431, 0.9179], ["O", 0.1236, 0.8432, 0.3127], ["O", 0.6524, 0.4666, 0.9456], ["N", 0.5318, 0.6138, 0.1496], ["O", 0.8698, 0.1272, 0.9294], ["O", 0.2469, 0.1543, 0.5374], ["O", 0.1804, 0.2962, 0.8924], ["Be", 0.5736, 0.9975, 0.4983], ["Be", 0.0647, 0.2142, 0.2706], ["Be", 0.0338, 0.7948, 0.2028], ["Be", 0.5538, 0.0561, 0.0575]]}, "structure_after_r2scan": {"lattice_angstrom": [[11.254, 0.007, 0.035], [0.007, 11.212, -0.024], [0.035, -0.024, 10.806]], "sites_fractional": [["O", 0.6822, 0.3381, 0.4984], ["O", 0.7308, 0.7122, 0.3347], ["O", 0.3199, 0.9316, 0.1471], ["Ta", 0.9826, 0.5627, 0.3374], ["O", 0.5496, 0.0665, 0.7529], ["Be", 0.7753, 0.6646, 0.4566], ["Be", 0.1971, 0.2005, 0.4145], ["Ta", 0.4018, 0.3101, 0.2193], ["O", 0.2809, 0.4469, 0.6989], ["O", 0.5475, 0.0853, 0.1963], ["O", 0.9755, 0.9336, 0.1586], ["Be", 0.5044, 0.6762, 0.0125], ["Be", 0.671, 0.8225, 0.2809], ["O", 0.8114, 0.5846, 0.8244], ["Be", 0.4485, 0.1264, 0.6782], ["Be", 0.732, 0.606, 0.9425], ["O", 0.5518, 0.9214, 0.0187], ["Be", 0.9628, 0.3585, 0.1111], ["O", 0.3604, 0.2201, 0.0584], ["Be", 0.2928, 0.786, 0.1296], ["Be", 0.6735, 0.1281, 0.2162], ["O", 0.6331, 0.7265, 0.9629], ["O", 0.5233, 0.3391, 0.3416], ["O", 0.3226, 0.2312, 0.348], ["O", 0.4609, 0.3596, 0.8846], ["Be", 0.7934, 0.65, 0.6972], ["O", 0.966, 0.24, 0.1808], ["O", 0.4832, 0.4692, 0.5533], ["Be", 0.5885, 0.7916, 0.6547], ["O", 0.7117, 0.251, 0.7898], ["O", 0.5417, 0.3515, 0.111], ["O", 0.825, 0.9599, 0.372], ["Be", 0.3238, 0.6506, 0.9382], ["Ta", 0.216, 0.7327, 0.4072], ["Be", 0.8439, 0.1925, 0.2071], ["O", 0.5776, 0.161, 0.9705], ["O", 0.5423, 0.8626, 0.2958], ["O", 0.1663, 0.0664, 0.7767], ["Ta", 0.8571, 0.975, 0.0051], ["Be", 0.444, 0.6045, 0.5231], ["Ta", 0.0362, 0.3656, 0.838], ["Ta", 0.1551, 0.9801, 0.1611], ["Be", 0.647, 0.8271, 0.0685], ["O", 0.7268, 0.7764, 0.6945], ["O", 0.7823, 0.5969, 0.0851], ["Be", 0.4477, 0.9652, 0.779], ["Be", 0.6085, 0.8484, 0.8867], ["N", 0.4867, 0.2428, 0.5828], ["O", 0.9404, 0.375, 0.9724], ["O", 0.8368, 0.0503, 0.7048], ["N", 0.4588, 0.0434, 0.4317], ["N", 0.1419, 0.5826, 0.3567], ["Be", 0.8396, 0.1782, 0.7963], ["O", 0.518, 0.6605, 0.6505], ["Be", 0.9488, 0.6223, 0.8346], ["N", 0.9482, 0.6891, 0.2179], ["Be", 0.4576, 0.6602, 0.2696], ["Be", 0.9801, 0.7509, 0.5711], ["Be", 0.6701, 0.3386, 0.3426], ["Ta", 0.8645, 0.8805, 0.7477], ["O", 0.5089, 0.8336, 0.7851], ["O", 0.2858, 0.6881, 0.7912], ["Be", 0.4967, 0.9954, 0.2975], ["O", 0.3707, 0.0011, 0.9084], ["O", 0.316, 0.4448, 0.2056], ["O", 0.4903, 0.663, 0.405], ["Be", 0.5277, 0.3569, 0.484], ["O", 0.0595, 0.5227, 0.7556], ["O", 0.9495, 0.2625, 0.7465], ["O", 0.3652, 0.9988, 0.658], ["Be", 0.4529, 0.6979, 0.7754], ["Be", 0.3805, 0.1585, 0.4636], ["O", 0.3507, 0.2049, 0.7616], ["O", 0.1218, 0.7275, 0.571], ["Be", 0.1169, 0.6755, 0.0245], ["Be", 0.6203, 0.1508, 0.836], ["O", 0.0936, 0.2908, 0.3874], ["Ta", 0.6454, 0.4955, 0.1415], ["O", 0.9189, 0.1819, 0.481], ["Be", 0.3823, 0.9554, 0.5181], ["O", 0.7423, 0.9124, 0.8872], ["Be", 0.6347, 0.2197, 0.561], ["O", 0.9383, 0.7184, 0.715], ["Be", 0.2712, 0.5692, 0.1674], ["Be", 0.4971, 0.8029, 0.4253], ["Be", 0.8077, 0.7172, 0.2051], ["N", 0.1427, 0.0591, 0.0082], ["O", 0.9697, 0.4732, 0.1793], ["O", 0.1433, 0.1035, 0.2772], ["O", 0.3817, 0.7642, 0.0131], ["Ta", 0.8459, 0.0435, 0.5172], ["O", 0.3449, 0.8349, 0.4588], ["O", 0.7956, 0.0702, 0.1618], ["O", 0.5716, 0.8659, 0.5361], ["O", 0.3178, 0.691, 0.2406], ["Be", 0.2459, 0.0794, 0.6583], ["Be", 0.6848, 0.3825, 0.827], ["O", 0.23, 0.5932, 0.0301], ["Be", 0.7765, 0.4432, 0.5033], ["Be", 0.93, 0.5929, 0.0974], ["O", 0.7098, 0.466, 0.2956], ["Be", 0.9733, 0.3069, 0.4515], ["Ta", 0.2031, 0.6018, 0.6745], ["O", 0.7318, 0.2371, 0.2712], ["Be", 0.5957, 0.541, 0.627], ["O", 0.9058, 0.4268, 0.4526], ["Be", 0.0882, 0.0053, 0.8733], ["N", 0.7577, 0.8493, 0.1514], ["O", 0.914, 0.6689, 0.473], ["N", 0.9733, 0.9153, 0.8828], ["O", 0.7308, 0.5682, 0.5685], ["O", 0.3041, 0.614, 0.5373], ["O", 0.147, 0.7949, 0.0975], ["O", 0.6811, 0.0926, 0.5261], ["O", 0.5894, 0.4499, 0.7409], ["O", 0.4561, 0.6006, 0.8915], ["Be", 0.4054, 0.9057, 0.0144], ["Be", 0.4973, 0.2727, 0.9955], ["Be", 0.8394, 0.9463, 0.2324], ["O", 0.9984, 0.6347, 0.9704], ["Be", 0.5311, 0.4833, 0.883], ["Ta", 0.4268, 0.361, 0.7066], ["O", 0.9356, 0.8957, 0.5793], ["Ta", 0.2691, 0.1437, 0.9191], ["O", 0.1243, 0.8449, 0.3195], ["O", 0.6585, 0.4704, 0.9487], ["N", 0.5293, 0.6116, 0.1497], ["O", 0.8551, 0.1231, 0.9347], ["O", 0.2447, 0.1404, 0.5315], ["O", 0.1704, 0.2917, 0.8972], ["Be", 0.5753, 0.9998, 0.5039], ["Be", 0.0639, 0.2165, 0.273], ["Be", 0.034, 0.7989, 0.2046], ["Be", 0.5532, 0.0568, 0.0554]]}, "run_times": ["r²SCAN and HSE06 on the channel's crystal in our DFT code (8 atoms): 44 s on 16 vCPUs (Intel Xeon).", "melt, quench and vibrations of the glass with PET-MAD, 6 runs (134 atoms): 3,016 to 3,770 s each on 4 vCPUs (AMD EPYC).", "r²SCAN relaxation of the glass in our DFT code, 6 runs (134 atoms): 160 to 392 s each on 16 vCPUs (AMD EPYC, Intel Xeon).", "levels of the glass in our DFT code, once with HSE06 and twice with dielectric-dependent PBE0, 6 runs (134 atoms): 211 to 524 s each on 16 vCPUs (AMD EPYC, Intel Xeon).", "melt and quench of the insulator on the channel with PET-MAD, 10 runs (271 atoms): 754 to 2,541 s each on 16 vCPUs (AMD EPYC, Intel Xeon).", "r²SCAN relaxation of the stack in our DFT code, 10 runs (271 atoms): 244 to 403 s each on 16 vCPUs (AMD EPYC, Intel Xeon)."]}